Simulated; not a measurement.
{"material": "I4/mcm Mo₂B(101) on Fm-3m YPo(100)", "family": "joints between two conductors", "design": {"substrate": "YPo", "film": "Mo2B", "fit": 1}, "method": "One abrupt interface between two stoichiometric slabs in vacuum, at 0 K, with the film strained to the substrate. Indices are on the axes of each space group's standard setting. Each crystal was relaxed beforehand in r²SCAN+rVV10 in VASP. The learned potential PET-MAD ranked its faces and endings, and with D3 chose the arrangement, and but for magnetic metals and some other magnets set the film's thinning and inner displacements and each slab's far face, which DFT holds as they are. r²SCAN+rVV10 in our DFT code (PAW, 480 eV, dipole correction) relaxed up to 6 Å on each side of the interface, and the same atoms of each slab alone, for up to three pairs of endings. The values are those of the pair with the highest work of separation less the cost of its two cuts, which is the potential's less what the bare slabs gain in DFT.", "check_against_measurements": {"summary": "The works were compared with published values for 30 pairs. The 6 pairs of solid elements, whose values rest on estimated surface energies, were 0.27 J/m² off (root mean square), but the 24 of a metal on a carbide, nitride or boride, mostly measured as liquid drops and then raised by 28% (the median by which the solid metals' calculated surface energies exceed their liquids' measured surface tensions), were 1.3 J/m² too high on average, and their differences hardly beat predicting none (1.15 against 1.26 J/m²). The work functions of 41 faces, nearly all of elements, were 0.31 eV off, and 0.11 eV too low on average. Works between other compounds, and the distance, are unchecked. About a fifth of the library was added after this comparison: most of its magnets, ordered alloys and semimetals, every crystal of over 24 atoms, and those with Pr, Nd or a noble gas.", "properties": {"work of separation": {"bar": "missed, with an error in a change of 1.18 J/m², against a bar of 0.45 and 1.44 for predicting no change", "least_change_taken_as_resolved": "1.45 J/m²"}, "contact potential": {"bar": "missed, with an error in a change of 0.41 eV, against a bar of 0.30 and 0.82 for predicting no change", "least_change_taken_as_resolved": "0.45 eV"}}}, "warnings": ["Nothing tests how far the two crystals would react in time, or whether this interface could be grown. Other faces, endings or oxygen contents can give very different values."], "caution": "Some of these results are doubtful; see the notes after them.", "substrate": {"formula": "YPo", "space_group": "Fm-3m", "lattice_lengths_A": [6.305, 6.305, 6.305], "face": "(100)", "cells_in_the_ending": 1, "outer_planes_before_relaxing": "YPo, YPo at 3.2 Å", "on_the_relaxed_bare_face": "each element's outermost atom lies at a depth of 0.0 Å for Po and 0.9 Å for Y", "bare_work_function_eV": 3.34}, "film": {"formula": "Mo2B", "space_group": "I4/mcm", "lattice_lengths_A": [5.533, 5.533, 4.753], "face": "(101)", "cells_in_the_ending": 1, "outer_planes_before_relaxing": "MoB, Mo at 0.6 Å, MoB at 1.9 Å, Mo at 2.4 Å", "on_the_relaxed_bare_face": "each element's outermost atom lies at a depth of 0.0 Å for Mo and 0.3 Å for B", "note": "The lattice lengths are the unstrained crystal's, and the bare levels the strained film's.", "bare_work_function_eV": 4.05}, "fit": "3 cells of Mo₂B(101) on 3 of YPo(100), with [1-1-1] along [011], in 59.6 Å² and 87 atoms; the film is strained by +3.0% and −4.4% in the plane and +0.5% along its normal", "values": {"work_of_separation_J_per_m2": 2.52, "shortest_distance_across_A": 2.54, "contact_potential_eV": 0.71}, "standard_errors": {}, "definitions": {"work_of_separation_J_per_m2": "The energy to part the interface into two relaxed slabs, with the film still strained.", "shortest_distance_across_A": "The shortest distance between an atom of the substrate and one of the film.", "contact_potential_eV": "The film's work function less the substrate's, on the bare faces that join."}, "search": ["the learned potential PET-MAD, with D3's dispersion, relaxed 32 placings, and has a work of separation of 2.38 J/m² for this one", "YPo ends, before relaxing and in one cell of its face, in YPo, YPo at 3.2 Å", "Mo₂B ends, before relaxing and in one cell of its face, in MoB, Mo at 0.6 Å, MoB at 1.9 Å, Mo at 2.4 Å"], "other_endings": [], "bonding": "shortest distance across 2.54 Å (B–Y, the film's atom first); contacts within 1.17 times their covalent radii and 0.7 Å of both atoms' shortest: B–Y 5.0 per nm² at 2.54–2.55 Å, Mo–Y 11.7 per nm² at 2.92–3.24 Å, Mo–Po 5.0 per nm² at 3.06–3.24 Å", "structure": {"cell_A": [[4.458, 0.0, 0.0], [0.0, 13.375, 0.0], [0.0, 0.0, 38.4]], "symbols": "Y Po Y Po Y Po Y Po Y Po Y Po Y Po Y Po Y Po Y Po Y Po Y Po Mo B Mo Mo B Mo Mo B Mo Mo B Mo Mo B Mo Mo B Mo Mo B Mo Mo B Mo Mo B Mo Mo B Mo Mo B Mo Mo B Mo Mo B Mo Mo B Mo Mo B Mo Mo B Mo Mo B Mo Mo B Mo Mo B Mo Mo B Mo Mo B Mo", "substrate_atoms": 24, "positions_from_the_learned_potential_A": [[2.31, 2.25, 7.96], [0.07, 0.02, 7.07], [0.08, 0.02, 10.21], [2.3, 2.25, 11.03], [2.38, 2.27, 14.56], [0.09, 0.05, 13.63], [4.13, 12.97, 18.48], [0.3, 2.28, 16.97], [2.31, 6.71, 7.96], [0.07, 4.48, 7.07], [0.08, 4.48, 10.21], [2.3, 6.71, 11.03], [2.18, 6.66, 14.35], [0.05, 4.45, 13.57], [2.58, 4.05, 18.45], [3.63, 6.65, 17.06], [2.31, 11.17, 7.96], [0.07, 8.94, 7.07], [0.08, 8.93, 10.21], [2.3, 11.16, 11.03], [2.3, 11.18, 14.14], [0.03, 8.92, 13.68], [1.3, 8.49, 18.47], [1.92, 11.22, 17.1], [1.21, 8.26, 31.33], [0.99, 10.53, 31.32], [3.24, 10.14, 30.86], [1.72, 12.17, 29.79], [3.95, 11.67, 29.22], [0.87, 9.57, 29.14], [3.04, 10.07, 27.85], [4.4, 7.98, 27.77], [0.68, 11.98, 27.27], [0.7, 9.56, 26.13], [2.92, 9.1, 25.65], [2.79, 11.47, 25.54], [0.51, 11.97, 24.25], [1.88, 9.85, 24.16], [4.09, 9.41, 23.65], [2.61, 11.45, 22.54], [0.37, 11.0, 22.04], [1.75, 8.91, 21.91], [3.89, 9.4, 20.64], [3.85, 11.69, 20.64], [1.61, 11.29, 20.16], [2.7, 3.8, 31.33], [2.48, 6.07, 31.32], [0.26, 5.68, 30.86], [3.21, 7.71, 29.79], [0.98, 7.21, 29.22], [2.36, 5.11, 29.14], [0.06, 5.62, 27.85], [1.43, 3.52, 27.77], [2.17, 7.52, 27.27], [2.19, 5.11, 26.13], [4.41, 4.65, 25.65], [4.27, 7.01, 25.54], [1.99, 7.51, 24.25], [3.36, 5.39, 24.16], [1.12, 4.96, 23.66], [4.1, 7.0, 22.54], [1.86, 6.54, 22.03], [3.22, 4.45, 21.91], [0.91, 4.94, 20.66], [0.88, 7.24, 20.64], [3.11, 6.83, 20.16], [4.18, 12.72, 31.33], [3.96, 1.62, 31.32], [1.75, 1.23, 30.86], [0.24, 3.25, 29.79], [2.46, 2.76, 29.22], [3.84, 0.66, 29.14], [1.55, 1.16, 27.85], [2.91, 12.43, 27.77], [3.65, 3.06, 27.27], [3.67, 0.65, 26.13], [1.43, 0.19, 25.65], [1.3, 2.55, 25.54], [3.48, 3.05, 24.25], [0.39, 0.93, 24.16], [2.6, 0.5, 23.65], [1.11, 2.54, 22.54], [3.33, 2.09, 22.03], [0.25, 13.36, 21.91], [2.38, 0.49, 20.65], [2.34, 2.78, 20.63], [0.11, 2.39, 20.15]], "relaxed_positions_A": [[2.31, 2.25, 7.96], [0.07, 0.02, 7.07], [0.08, 0.02, 10.21], [2.3, 2.25, 11.03], [2.39, 2.28, 14.51], [0.1, 0.05, 13.62], [4.22, 13.04, 18.51], [0.32, 2.34, 16.93], [2.31, 6.71, 7.96], [0.07, 4.48, 7.07], [0.08, 4.48, 10.21], [2.3, 6.71, 11.03], [2.24, 6.67, 14.29], [0.08, 4.46, 13.58], [2.62, 4.09, 18.48], [3.57, 6.72, 17.06], [2.31, 11.17, 7.96], [0.07, 8.94, 7.07], [0.08, 8.93, 10.21], [2.3, 11.16, 11.03], [2.32, 11.19, 14.15], [0.06, 8.93, 13.68], [1.26, 8.55, 18.48], [2.02, 11.25, 17.13], [1.18, 8.24, 31.36], [0.96, 10.52, 31.35], [3.2, 10.12, 30.89], [1.69, 12.15, 29.82], [3.91, 11.66, 29.25], [0.83, 9.56, 29.17], [3.0, 10.06, 27.88], [4.36, 7.96, 27.79], [0.65, 11.96, 27.3], [0.67, 9.55, 26.15], [2.89, 9.09, 25.67], [2.75, 11.45, 25.57], [0.48, 11.96, 24.27], [1.84, 9.85, 24.18], [4.05, 9.4, 23.68], [2.62, 11.42, 22.54], [0.37, 10.97, 22.05], [1.73, 8.87, 21.93], [3.88, 9.34, 20.69], [3.82, 11.68, 20.62], [1.59, 11.33, 20.16], [2.66, 3.78, 31.36], [2.44, 6.06, 31.35], [0.23, 5.67, 30.89], [3.18, 7.69, 29.82], [0.94, 7.2, 29.25], [2.32, 5.1, 29.17], [0.03, 5.6, 27.88], [1.39, 3.5, 27.79], [2.13, 7.5, 27.3], [2.15, 5.09, 26.15], [4.37, 4.63, 25.67], [4.24, 6.99, 25.57], [1.97, 7.5, 24.27], [3.32, 5.39, 24.18], [1.07, 4.94, 23.68], [4.11, 6.96, 22.54], [1.85, 6.51, 22.04], [3.21, 4.42, 21.93], [0.88, 4.89, 20.69], [0.84, 7.23, 20.62], [3.07, 6.87, 20.16], [4.15, 12.7, 31.36], [3.93, 1.6, 31.35], [1.72, 1.21, 30.89], [0.2, 3.23, 29.82], [2.43, 2.74, 29.25], [3.81, 0.64, 29.17], [1.52, 1.14, 27.88], [2.88, 12.42, 27.79], [3.62, 3.04, 27.3], [3.64, 0.63, 26.15], [1.4, 0.17, 25.67], [1.26, 2.53, 25.57], [3.45, 3.04, 24.27], [0.35, 0.93, 24.18], [2.56, 0.48, 23.68], [1.12, 2.5, 22.54], [3.33, 2.06, 22.04], [0.25, 13.33, 21.93], [2.38, 0.43, 20.69], [2.32, 2.76, 20.62], [0.09, 2.44, 20.16]], "largest_force_eV_per_A": 0.034}, "notes_on_the_results": {"warnings": ["The joined cell has rearranged, moving an atom of Y in YPo by 2.2 Å, and another search could end elsewhere.", "In the joined cell, through much of the slab of YPo, some distances between neighbours have changed by about 0.4 Å beyond any strain, so it may no longer have the structure that is named."]}, "run_times": ["structure search with the learned potential PET-MAD and D3 (87 atoms): 118 s on 16 vCPUs (Intel Xeon).", "r²SCAN+rVV10 relaxation of a slab in our DFT code, 2 runs (24 to 87 atoms): 50 to 2,507 s each on 16 vCPUs (Intel Xeon).", "r²SCAN+rVV10 single point of a slab in our DFT code, 2 runs (24 to 87 atoms): 87 to 2,728 s each on 16 vCPUs (Intel Xeon).", "r²SCAN+rVV10 relaxation of a slab in our DFT code (63 atoms): 175 s on 16 vCPUs (Intel Xeon).", "r²SCAN+rVV10 single point of a slab in our DFT code (63 atoms): 85 s on 16 vCPUs (Intel Xeon)."]}